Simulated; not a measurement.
{"formula": "IrCuSn2", "space_group": "P-3m1", "property": "electric field gradients and quadrupole couplings", "method": {"name": "r²SCAN", "program": "dft", "known_error": "These runs use's own PAW data, which differ from the ground state's."}, "notes": ["The gradients are for atoms at rest. Vzz is the tensor's principal value of largest size. A coupling is the size of eQVzz/h, for the isotope's tabulated quadrupole moment Q (Stone, IAEA, INDC(NDS)-0833, 2021).", "Spin–orbit coupling is left out, which can move the gradients at and beside Ir and Sn. In our tests it moved some heavy elements' by next to nothing, and Bi's in Bi₂Se₃ by over half."], "caution": "Some of these results are doubtful; see the notes after them.", "values": {"sites": {"Ir": {"Vzz_1e21_V_per_m2": -16.8, "asymmetry": 0.0, "Vzz_axis": "along c (towards a neighbouring Cu)", "isotope": "191Ir", "quadrupole_coupling_size_MHz": 331, "highest_NQR_line_MHz": 165}, "Cu": {"Vzz_1e21_V_per_m2": -6.42, "asymmetry": 0.0, "isotope": "63Cu", "quadrupole_coupling_size_MHz": 34.2, "highest_NQR_line_MHz": 17.1}, "Sn": {"Vzz_1e21_V_per_m2": 9.77, "asymmetry": 0.0}}}, "structure": {"cell": {"a": 4.113, "c": 5.24}, "sites": [["Ir", "1a", 0, 0, 0], ["Cu", "1b", 0, 0, 0.5], ["Sn", "2d", "1/3", "2/3", 0.2411]], "relaxed_in": "r²SCAN", "starting_structure": "a calculated one from the Open Quantum Materials Database"}, "ground_state": {"method": "r²SCAN", "program": "dft", "energy_above_hull_meV_per_atom": 74, "magnetic_order": "none"}, "notes_on_the_results": {"notes": ["By Löwdin's projections in the DFT code, Ir's d orbitals hold 8.27 electrons, and dxy + dx²−y² − (dxz + dyz)/2 − dz² is +0.09, with z along the axis of Vzz. These counts move charge from anions to cations, so they compare only between sites with like neighbours, and to about 0.03 electron. A positive imbalance makes Vzz more positive, but uneven p orbitals, which aren't counted, often outweigh it.", "The gradient at Ir is less sure than the known error says.", "At Cu and Sn, a coarser mesh of k-points may change the gradient by up to a quarter, or by 0.04 × 10²¹ V/m² where it is small."]}, "run_times": {"this_property": ["r²SCAN single point with electric field gradients (4 atoms, 13,122 k-points): 2.4 min on 4 vCPUs (Intel Xeon).", "r²SCAN single point with electric field gradients on a coarser k-mesh as a check (4 atoms, 6,174 k-points): 64 s on 4 vCPUs (Intel Xeon).", "r²SCAN single point (4 atoms, 3,328 k-points): 26 s on 4 vCPUs (AMD EPYC).", "Together these used 16 vCPU-minutes."]}}